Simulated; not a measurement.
{"formula": "CaAgBi", "space_group": "P6_3/mmc", "property": "Raman spectrum", "method": {"name": "harmonic modes at Γ, from force constants by displacements in r²SCAN+rVV10", "program": "The DFT code, with our own scripts for the modes and their symmetries", "known_error": "In our tests on 8 metals, half of 23 measured Raman lines were met within 2.1%, but three were 13 to 15% off; none of those crystals had an imaginary mode at Γ."}, "notes": ["Only a few kinds of bond are examined in naming a mode's motion, so it may also stretch others.", "The lines' areas aren't calculated.", "The k-points can move a metal's low modes far: in our tests a denser mesh raised one by half in one metal, and made a large imaginary one real in another.", "The vibrations are calculated without spin–orbit coupling, which can shift them with such heavy atoms.", "The remaining notes are on the crystal's structure and ground state.", "A real form can lie above another if it is made at high pressure or temperature. DFT can also misrank two forms, as r²SCAN puts rutile above anatase, and hcp Co above bcc."], "caution": "Some of these results are doubtful; see the notes after them.", "values": {"lines_allowed_by_symmetry": 2, "strongest_line_cm-1": null, "strongest_line_percent_of_area": null, "strongest_line_efficiency_1e-9_per_cm_per_sr": null, "total_efficiency_1e-9_per_cm_per_sr": null, "lines": [{"frequency_cm-1": 47, "symmetry": "E2g", "kinetic_energy_and_motion": "Bi 63%, Ag 37%"}, {"frequency_cm-1": 148, "symmetry": "E2g", "kinetic_energy_and_motion": "Ag 63%, Bi 37%; stretches Ag–Bi"}], "optical_modes_by_where_symmetry_allows_them": {"Raman": "2E2g", "infrared": "2A2u + 2E1u", "neither Raman nor infrared": "2B1g + B2u + E2u"}}, "structure": {"cell": {"a": 4.82, "c": 7.96}, "sites": [["Ca", "2a", 0, 0, 0], ["Ag", "2c", "1/3", "2/3", 0.25], ["Bi", "2d", "1/3", "2/3", 0.75]], "relaxed_in": "r²SCAN+rVV10", "starting_structure": "a calculated one from the Materials Project"}, "ground_state": {"method": "r²SCAN+rVV10", "program": "dft", "energy_above_hull_meV_per_atom": 44, "magnetic_order": "none"}, "notes_on_the_results": {"notes": ["In r²SCAN+rVV10 the crystal has no gap, so any laser would be in resonance.", "No strongest line or area counts as a value, since the structure is unstable as calculated.", "An imaginary frequency means that in r²SCAN+rVV10 the crystal would distort along that vibration. Moving the atoms along the vibration at 57i cm⁻¹ would lower the space group to P6_3mc.", "An imaginary mode, A2u at 57i cm⁻¹, isn't Raman-active, and so isn't among the lines.", "Its harmonic spectrum, by frozen waves, has a mode of 57i cm⁻¹ at Γ, so the crystal may distort at 0 K, and all of this is for the undistorted structure.", "The remaining notes are on the crystal's structure and ground state.", "The crystal lies 44 meV per atom above another structure of this formula, one from the Materials Project in space group P6_3mc.", "The ground state's bands, in r²SCAN+rVV10, touch or overlap only slightly, and that functional can close a real gap.", "Spin–orbit coupling takes the ground state's density of states at the Fermi level from 0.04 to 0.08 per eV per atom."]}, "run_times": {"this_property": ["r²SCAN+rVV10 finite-difference Γ-point phonons with their ground state (6 atoms, 700 k-points): 77 s on 16 vCPUs (AMD EPYC)."]}}